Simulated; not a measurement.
{"title": "On amorphous SiO₂ with 1.4 free OH per nm², Al(C₂H₅)₃ converts the oxide: one Si atom leaves with C₂H₅ ligands, and the rest of the reagent stays", "sort": "conversion", "process": "A model of a step in thermal atomic layer etching. Materials and reagents are varied systematically, so this pair needn't be a known or workable etch.", "surface": "amorphous SiO₂ with 1.4 free OH per nm². The reacting atom is one of the top Si atoms, chosen for its low coordination. It starts with 4 O as neighbours.", "notation": "Each energy is that of its equation's right side less the left, so it's negative where energy is released. What isn't in square brackets is a gas.", "series": [{"series": "On oxides, Al(C₂H₅)₃ converts the oxide: a metal atom leaves with C₂H₅ ligands, and the rest of the reagent stays", "what_changes": "the surface", "here": "amorphous SiO₂ with 1.4 free OH per nm²"}], "method": {"slab": "The slab was cut from a glass that the learned potential PET-MAD-S 1.6 quenched from the melt, and that r²SCAN+rVV10 relaxed to zero stress. Its lower part is held, and the cut bonds there are capped with H or OH. That potential chose which silanols to condense, and annealed the top, and r²SCAN+rVV10 then chose among several forms. For this record DFT relaxed all but the 34 held atoms of the slab's 95 (Si₂₉H₈O₅₈), in a periodic cell of 12.05 by 12.04 Å at 91° (1.45 nm²) that is 30 Å high.", "dft": "Plane-wave PAW DFT in our DFT code, with a cutoff of 570 eV (around which the plane waves fade out), the Γ point alone, Gaussian smearing of 0.02 eV and a dipole correction. Each gas is one molecule in a box, at the same cutoff. Structures were converged on r²SCAN+rVV10's own forces, to 0.03 eV/Å unless a doubt says otherwise, by our optimiser, in which a learned potential only chooses the next point. Each energy is then a single point with a search for lower electronic states, magnetic ones included. The values in HSE06-D3(BJ), rev-vdW-DF2, RPBE and ωB97M-V are such single points on r²SCAN+rVV10's structures, and not those methods' own minima or saddles. RPBE has no dispersion term, so can put a state that dispersion binds, as it does a large adsorbed molecule, far too high. The values on a finer k-mesh are single points on the same structures.", "search": "Each changed surface was searched with the potential PET-MAD-S 1.6, learned from r²SCAN without spin, with D3(BJ) added, in 768 relaxations from random starts, short hot dynamics, ligands placed anew and hops of anions. Only forms in which every ligand is whole and bonded to some metal atom or the new centre, and no other metal atom has moved by over 1.6 Å, were counted. None was counted in which a bridge between two other Si has opened. Those counts include a deeper search, from new starts and with more moves of anions, for the surface with 2 Al in place of its Si atom, and 2 C₂H₅ adsorbed. Molecules' shapes and spins were searched with the learned potential OrbMol-v2. DFT relaxed the lowest one or few of each, and its own lowest is given. A lower form may exist."}, "known_errors": ["This sort of step hasn't been checked against measurements on surfaces.", "A search with twice the effort and another seed led DFT to a form of one of the changed surfaces over 0.1 eV lower in 11 of 46 repeated cases (by up to 1.33 eV). Those repeats were made without any deeper search. On halides, slabs with 1.5 to 2.1 times the atoms changed 12 cases' energies by 0.076 eV on average (2.1% of their mean size), and by at most 0.22. VASP, on the same structures and where it found the same total moments, changed 26 cases' energies by 0.035 eV on average (1.3% of their mean size), and by at most 0.18. A finer k-mesh changed 24 cases' energies by 0.007 eV on average (0.2% of their mean size), and by at most 0.08.", "With two or more ligands on the atom, one search alone can miss a far lower form. ", "Molecules and crystals passed our check of the changes between like cases, against measured or tabulated enthalpies, which include the vibrations that these energies lack. r²SCAN+rVV10's mean errors, with their shares of the enthalpies' mean size, were 0.17 eV (5%) for 19 sublimations of halides, 0.10 eV (9%) for 13 gaseous dimers and adducts, 0.31 eV (33%) for 9 gas reactions that each exchange two to four F for Cl (half of it from InF₃ alone) and 0.33 eV (35%) for 4 reactions that form gaseous acetylacetonates. In the first two groups its values mostly lie above the enthalpies. On r²SCAN+rVV10's structures the four shares were 4, 8, 50 and 52% in HSE06-D3(BJ); 11, 10, 39 and 46% in rev-vdW-DF2; 43, 42, 41 and 53% in RPBE; 4, 5, 35 and 24% in ωB97M-V.", "Energies are electronic ones, extrapolated to no smearing, with no zero-point, thermal or entropy terms and no spin–orbit coupling. They hold for this slab and coverage, and the slab's size wasn't varied for this case.", "These are differences between minima. No barrier was calculated, nor any decomposition of the ligands, and each gas is the one written molecule, though some would condense or form larger ones.", "A conversion counts from the free reagent and the bare surface, so it includes the binding of all that stays. The merely adsorbed reagent may lie far lower, so a negative value doesn't show that the oxide is etched."], "doubts": ["This is one patch of 1.5 nm² of one glass, whose sites differ from each other and from other patches'. It has strained small rings, and hollows about 5 Å deep. Its two silanols are a vicinal pair, with no hydrogen bond. One top Si is strongly flattened, and may be unusually reactive.", "The reacting Si is in a strained three-membered ring, so it's probably more reactive than most of a silica surface."], "values": [{"quantity": "energy of the conversion", "definition": "[the starting surface] + 2 Al(C₂H₅)₃ → [the surface with 2 Al in place of its Si atom, and 2 C₂H₅ adsorbed] + Si(C₂H₅)₄", "eV": {"r²SCAN+rVV10": -5.49, "HSE06-D3(BJ)": -5.5, "rev-vdW-DF2": -5.08, "RPBE": -3.53, "ωB97M-V": -5.37, "r²SCAN+rVV10 on a finer k-mesh": -5.49}, "agreement": "The 4 methods with dispersion agree on the sign, and span 0.42 eV, or 8% of r²SCAN+rVV10's value. RPBE, without dispersion, has the same sign as r²SCAN+rVV10."}], "notes": ["In the search for the surface with 2 Al in place of its Si atom, and 2 C₂H₅ adsorbed, the learned potential met a form 1.57 eV below its own lowest, in which a bridge between two other Si had opened, and which DFT didn't calculate. That form was passed over, so the state may be metastable.", "In the converted surface, 1 of the surface's own O has changed site. That state's energy includes this, on which the methods can differ much."], "states": {"about": "All of these are r²SCAN+rVV10's, unless a key names another method. An atom's number is its place in the cell, and a bonded neighbour is any atom within about 1.3 times the sum of the covalent radii. A slab's gap and edges are those of the whole thin slab at its k-points, surface states and underside included, so they aren't the material's own. Where a molecule has no bound empty level, its LUMO is a state of its box. The dipole is the whole cell's, and is positive where its positive end is on top. Numbers differ from state to state. Positions are those of the reacting atom, its ligands and their bonded neighbours, or of the atoms around a vacancy, with the vacuum along +z.", "each": [{"state": "the starting surface", "formula": "Si₂₉H₈O₅₈", "bonded_neighbours_Å": {"Si79": "O94 1.62, O70 1.62, O68 1.65, O80 1.67"}, "bonds_that_tie_it_to_the_surface_Å": {"Si79": [1.62, 1.65, 1.67]}, "bader_charges_e": {"Si79": 3.34}, "gap_eV": {"r²SCAN+rVV10": 5.78, "HSE06-D3(BJ)": 6.88}, "band_edges_from_the_vacuum_eV": {"r²SCAN+rVV10": {"highest_filled": -7.85, "lowest_empty": -2.07}, "HSE06-D3(BJ)": {"highest_filled": -8.77, "lowest_empty": -1.89}}, "dipole_e_Å": -0.31, "positions_Å": "O68 11.74 6.12 13.35; O70 9.80 6.16 15.10; Si79 11.40 6.35 14.95; O80 12.15 7.78 15.38; O94 12.05 5.18 15.87"}, {"state": "Al(C₂H₅)₃", "formula": "AlC₆H₁₅", "bonded_neighbours_Å": {"Al1": "C9 1.96, C2 1.96, C16 1.96"}, "bader_charges_e": {"Al1": 2.32, "C16": -0.7}}, {"state": "the surface with 2 Al in place of its Si atom, and 2 C₂H₅ adsorbed", "formula": "Al₂Si₂₈C₄H₁₈O₅₈", "other_starts_relaxed_by_dft_lie_higher_by_eV": [0.09, 0.29, 0.34, 0.34, 0.44, 0.46], "bonded_neighbours_Å": {"Al95": "O70 1.73, O68 1.77, O93 1.89, C104 1.95", "Al96": "O79 1.75, O93 1.77, O64 2.02, C97 1.93, Si75 2.57"}, "bonds_that_tie_it_to_the_surface_Å": {"Al95": [1.73, 1.77, 1.89], "Al96": [1.75, 1.77, 2.02]}, "ligands'_bonds_to_metal_atoms_Å": ["C₂H₅: C97–Al96 1.93", "C₂H₅: C104–Al95 1.95"], "bader_charges_e": {"Al95": 2.52, "Al96": 2.49, "C97": -0.72, "C104": -0.67, "sum over the ligands": -1.5}, "gap_eV": {"r²SCAN+rVV10": 4.07, "HSE06-D3(BJ)": 4.95}, "band_edges_from_the_vacuum_eV": {"r²SCAN+rVV10": {"highest_filled": -6.16, "lowest_empty": -2.09}, "HSE06-D3(BJ)": {"highest_filled": -6.81, "lowest_empty": -1.86}}, "dipole_e_Å": -0.56, "positions_Å": "O64 11.90 9.54 14.05; O68 11.55 6.15 13.20; O70 9.43 4.96 14.83; Si75 13.33 8.67 14.64; O79 12.66 8.35 16.04; O93 10.16 7.52 15.33; Al95 10.91 5.86 14.83; Al96 11.05 8.98 15.79; C97 10.22 10.35 16.86; C98 11.08 11.62 17.03; H99 9.24 10.61 16.45; H100 10.02 9.92 17.85; H101 11.28 12.11 16.08; H102 12.05 11.39 17.47; H103 10.60 12.36 17.68; C104 12.21 5.06 16.05; C105 12.24 3.53 15.90; H106 11.94 5.32 17.08; H107 13.22 5.46 15.92; H108 11.24 3.09 16.02; H109 12.90 3.05 16.64; H110 12.59 3.22 14.91"}, {"state": "Si(C₂H₅)₄", "formula": "SiC₈H₂₀", "other_starts_relaxed_by_dft_lie_higher_by_eV": [0.07], "bonded_neighbours_Å": {"Si1": "C16 1.88, C23 1.88, C2 1.88, C9 1.88"}, "bader_charges_e": {"Si1": 2.9, "C2": -0.68, "C9": -0.68, "C16": -0.68, "C23": -0.68}, "homo_lumo_gap_eV": {"r²SCAN+rVV10": 6.49, "HSE06-D3(BJ)": 6.82}, "positions_Å": "Si1 9.09 9.15 9.80; C2 8.12 10.55 10.60; C3 7.95 10.40 12.12; H4 8.63 11.49 10.38; H5 7.14 10.62 10.12; H6 8.92 10.35 12.63; H7 7.39 11.23 12.55; H8 7.42 9.48 12.37; C9 9.10 9.39 7.93; C10 9.86 10.64 7.47; H11 9.53 8.50 7.46; H12 8.07 9.43 7.58; H13 10.91 10.60 7.77; H14 9.43 11.55 7.90; H15 9.84 10.75 6.38; C16 10.86 9.15 10.44; C17 11.77 8.12 9.77; H18 11.27 10.16 10.31; H19 10.83 8.98 11.52; H20 11.84 8.29 8.70; H21 11.39 7.10 9.92; H22 12.78 8.15 10.17; C23 8.27 7.50 10.21; C24 6.79 7.43 9.84; H25 8.40 7.31 11.28; H26 8.82 6.70 9.70; H27 6.21 8.19 10.36; H28 6.35 6.46 10.09; H29 6.64 7.59 8.77"}]}, "run_times": ["r²SCAN+rVV10 relaxation in our DFT code, with the learned potential PET-MAD choosing the steps, 8 runs (95 to 110 atoms): 63 to 181 s each on 16 vCPUs (AMD EPYC, Intel Xeon).", "r²SCAN+rVV10 single point in our DFT code, with a search for lower electronic states, 10 runs (95 to 110 atoms): 54 to 227 s each on 16 vCPUs (AMD EPYC, AMD EPYC 9755, Intel Xeon).", "search for low forms with the learned potential PET-MAD and D3(BJ), 5 runs (95 to 110 atoms): 2,670 to 6,859 s each on 16 vCPUs (AMD EPYC).", "rev-vdW-DF2 single point in our DFT code, with a search for lower electronic states, 2 runs (95 to 110 atoms): 82 to 91 s each on 16 vCPUs (AMD EPYC, Intel Xeon).", "RPBE single point in our DFT code, with a search for lower electronic states, 2 runs (95 to 110 atoms): 34 to 43 s each on 16 vCPUs (AMD EPYC, Intel Xeon).", "HSE06-D3(BJ) single point in our DFT code, with a search for lower electronic states (95 atoms): 17 s on one H200.", "ωB97M-V single point in our DFT code, with a search for lower electronic states (95 atoms): 24 s on one H200.", "search for a molecule's low forms with the learned potential OrbMol-v2, 2 runs (22 to 29 atoms): 101 to 130 s each on 8 vCPUs (AMD EPYC).", "r²SCAN+rVV10 relaxation of a molecule in our DFT code, with the learned potential OrbMol-v2 choosing the steps, 3 runs (22 to 29 atoms): 47 to 56 s each on 16 vCPUs (AMD EPYC, Intel Xeon).", "r²SCAN+rVV10 single point of a molecule in our DFT code, with a search for lower electronic states, 2 runs (22 atoms): 93 to 109 s each on 8 vCPUs (AMD EPYC).", "rev-vdW-DF2 single point of a molecule in our DFT code, with a search for lower electronic states (22 atoms): 58 s on 8 vCPUs (AMD EPYC).", "RPBE single point of a molecule in our DFT code, with a search for lower electronic states (22 atoms): 29 s on 8 vCPUs (AMD EPYC).", "HSE06-D3(BJ) single point of a molecule in our DFT code, with a search for lower electronic states (22 atoms): 11 s on one H200.", "ωB97M-V single point of a molecule in our DFT code, with a search for lower electronic states (22 atoms): 29 s on one H200.", "HSE06-D3(BJ) single point in our DFT code, with a search for lower electronic states (110 atoms): 14 s on one H100.", "ωB97M-V single point in our DFT code, with a search for lower electronic states (110 atoms): 29 s on one H100.", "r²SCAN+rVV10 single point of a molecule in our DFT code, with a search for lower electronic states, 3 runs (29 atoms): 58 to 73 s each on 16 vCPUs (Intel Xeon).", "rev-vdW-DF2 single point of a molecule in our DFT code, with a search for lower electronic states (29 atoms): 84 s on 16 vCPUs (Intel Xeon).", "RPBE single point of a molecule in our DFT code, with a search for lower electronic states (29 atoms): 35 s on 16 vCPUs (Intel Xeon).", "HSE06-D3(BJ) single point of a molecule in our DFT code, with a search for lower electronic states (29 atoms): 11 s on one H100.", "ωB97M-V single point of a molecule in our DFT code, with a search for lower electronic states (29 atoms): 18 s on one H100."]}